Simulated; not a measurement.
{"formula": "CrPd2Ag", "space_group": "P4/mmm", "property": "relaxed structure and formation energy", "method": {"name": "r²SCAN", "program": "dft", "known_error": "On magnetic metals in our tests, it missed measured formation enthalpies by 0.08 eV per atom and volumes by 2% on average. Its competing phases and elements may have used any of our builds. Put on one zero, their energies agreed within 0.13 meV per atom in nine of ten, but about one magnetic run in fifty ended in another state."}, "notes": ["A learned potential took the relaxation's first steps, and DFT finished it. No distortion of lower symmetry was looked for, except any that an order of spins or orbitals brings, so the crystal may be unstable against one.", "The hull is built from a list of measured and predicted phases of these elements, in the same method. Most of those were relaxed by a learned potential and then loosely by DFT, which in a few left the potential's cell as it was.", "In our tests the cohesive energies of 22 transition metals missed by 0.4 eV per atom on average, and a compound carries its elements' errors in proportion.", "The states at the Fermi level are averaged over about 0.1 eV.", "The formation energy is relative to antiferromagnetic bcc Cr, fcc Pd (ferromagnetic in r²SCAN, unlike the real metal; the moments lower that metal by about 10 meV per Pd atom) and fcc Ag.", "Our list of phases has no other structure of this formula, so none was compared.", "r²SCAN puts the magnetic metals Cr, Fe and Co too low in energy beside many of their compounds, so one that has been made can seem unstable, most of all where that element is among its competing phases. In our tests, the formation energies of CoSb, Co₂P, Zr₂Co, HfCo₂, FeGe, FeSi and Cr₃Si lay about 0.1 to 0.2 eV per atom above measured ones, but those of Pt's alloys with Cr or Fe (CrPt₃, FePt, FePt₃ and Fe₃Pt) lay about as far below.", "r²SCAN can give a metal moments that are too large, or that the real one lacks, and can choose the wrong order."], "structure": {"cell": {"a": 4.039, "c": 3.78}, "sites": [["Cr", "1a", 0, 0, 0], ["Pd", "2e", 0, 0.5, 0.5], ["Ag", "1c", 0.5, 0.5, 0]], "relaxed_in": "r²SCAN", "before_relaxation": {"source": "a calculated one from the Alexandria database", "space_group": "P4/mmm", "cell": {"a": 4.076, "c": 3.777}, "sites": [["Cr", "1a", 0, 0, 0], ["Pd", "2e", 0, 0.5, 0.5], ["Ag", "1c", 0.5, 0.5, 0]]}}, "values": {"formation_energy_eV_per_atom": -0.089, "energy_above_hull_meV_per_atom": 41, "cohesive_energy_eV_per_atom": 3.73, "band_gap_eV": 0.0, "states_at_fermi_level_per_eV_per_atom": 0.6, "unenhanced_sommerfeld_coefficient_mJ_per_K2_per_mol_of_atoms": 1.41, "density_g_per_cm3": 10.03, "volume_Å3_per_atom": 15.42, "magnetic_order": "antiferromagnetic", "kind_of_order_is_decided_in_this_method": true, "net_moment_μB_per_formula_unit": 0.0, "dimensions_of_bonding": 3, "is_polar": false, "nearest_neighbours_Å": {"Cr–Pd": 2.77, "Pd–Ag": 2.77}, "neighbours": {"Cr": "8 Pd at 2.77 Å and 4 Ag at 2.86 Å [cuboctahedron]", "Pd": "4 Cr at 2.77 Å, 4 Ag at 2.77 Å and 4 Pd at 2.86 Å [cuboctahedron]", "Ag": "8 Pd at 2.77 Å and 4 Cr at 2.86 Å [cuboctahedron]"}, "shortest_distances_of_other_pairs_Å": {"Cr–Cr": 3.78, "Ag–Ag": 3.78}, "lowest_mixture_of_other_formulas": [{"formula": "CrPd2", "space_group": "Immm", "share_of_atoms": 0.5, "formation_energy_eV_per_atom": -0.161, "structure_is_by_analogy": true}, {"formula": "PdAg3", "space_group": "P4/mmm", "share_of_atoms": 0.333, "formation_energy_eV_per_atom": -0.075, "structure_is_by_analogy": true}, {"formula": "CrPd", "space_group": "P4/mmm", "share_of_atoms": 0.167, "formation_energy_eV_per_atom": -0.149, "structure_is_by_analogy": true}], "energy_above_that_mixture_meV_per_atom": 41}, "run_times": {"relaxation_and_ground_state": ["The learned potential PET-OMat, first guess at the structure, which DFT may not use (4 atoms): 6 s on 4 vCPUs (AMD EPYC).", "r²SCAN single point, 12 runs (spin-polarised): from 8 s (4 atoms, 128 k-points) to 39 s (8 atoms, 9×9×9 k-mesh) on 4 vCPUs (Intel Xeon), summing to 4.0 min.", "r²SCAN relaxation (4 atoms, 588 k-points, spin-polarised, 6 steps): 21 s on 4 vCPUs (Intel Xeon).", "r²SCAN relaxation (4 atoms, 3,528 k-points, spin-polarised, 7 steps): 45 s on 16 vCPUs (Intel Xeon).", "r²SCAN single point with band energies (8 atoms, 9×9×9 k-mesh, bands at 150 k-points, spin-polarised): 31 s on 16 vCPUs (Intel Xeon).", "Together these used 38 vCPU-minutes."]}}